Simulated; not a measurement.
{"formula": "Ta2O5", "space_group": "C2", "property": "band gap under pressure", "method": {"name": "r²SCAN, from cells of slightly less and more volume with the shape and atoms relaxed, at 0 K", "program": "dft", "known_error": "In our tests of r²SCAN on nine mostly stiff crystals without moments, the gap's dE/d ln V was on average 1.0 eV from the measured one and its dE/dP 7 meV per GPa, though a soft crystal's error per GPa can be many times that."}, "notes": ["The slopes leave out spin–orbit coupling, which can change them.", "The remaining notes are on the crystal's structure and ground state.", "The gap in r²SCAN is typically 20 to 30% too narrow, by our tests."], "caution": "Some of these results are doubtful; see the notes after them.", "values": {"gap_slope_with_pressure_meV_per_GPa": null, "gap_slope_with_log_volume_eV": null, "least_direct_gap_slope_with_log_volume_eV": null, "hydrostatic_bulk_modulus_GPa": 51.5}, "structure": {"cell": {"a": 6.028, "b": 5.129, "c": 5.768, "beta": 118.21}, "sites": [["Ta", "4c", 0.1906, 0, 0.7938], ["O", "2a", 0, 0.7608, 0], ["O", "4c", 0.0751, 0.3295, 0.8522], ["O", "4c", 0.1751, 0.9763, 0.4597]], "relaxed_in": "r²SCAN", "starting_structure": "a calculated one from the Materials Project"}, "ground_state": {"method": "r²SCAN", "program": "dft", "energy_above_hull_meV_per_atom": 413, "band_gap_eV": 2.87, "band_gap_with_spin_orbit_eV": 2.87, "magnetic_order": "none"}, "notes_on_the_results": {"notes": ["With 2% less and more volume (steps of 0.02 in ln V), and the shape and atoms relaxed, the pressure changes by +1.33 and −0.73 GPa, which is a bulk modulus of 51.5 GPa. Each 1% of volume changes a by 0.68%, b by 0.50% and c by 0.20%, and the angles too.", "The r²SCAN gap changes by −23 meV when squeezed and by +35 meV when stretched. Those make no single slope. The squeezed side alone gives a dE/d ln V of 1.15 eV and the stretched side 1.76, and neither counts as a result.", "The least direct gap changes by −19 meV when squeezed and by −11 meV when stretched. Those make no single slope. The squeezed side alone gives a dE/d ln V of 0.94 eV and the stretched side −0.57, and neither counts as a result.", "A small strain leads to a lower energy, so the structure may be unstable, and these results are for it with its symmetry kept.", "The remaining notes are on the crystal's structure and ground state.", "The crystal lies 413 meV per atom above another structure of this formula, one built by analogy with a form of Nb₂O₅, in space group C2/c."]}, "run_times": {"this_property": ["r²SCAN relaxation in a fixed cell, 9 runs (7 atoms, 480 k-points): from 9 s (4 steps) to 15 s (5 steps) on 16 vCPUs, summing to 1.8 min.", "r²SCAN single point with band energies, 3 runs (7 atoms): from 10 s to 13 s (both of those: 128 k-points, bands at 101 k-points) on 4 vCPUs (AMD EPYC), summing to 34 s.", "Together these used 30 vCPU-minutes."]}}